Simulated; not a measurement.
{"formula": "La2IrGe3", "space_group": "Fmmm", "property": "optical response and colour of a metal", "method": {"name": "r²SCAN", "program": "dft", "known_error": "In our tests on 21 metals, its reflectance near 633 nm missed the measured one by 4 percentage points in the median, but by 19 to 28 in copper, TiN and AuAl₂, and in an earlier test by 38 in VN."}, "notes": ["The spectrum is that of independent particles, without local fields or spin–orbit coupling. The free electrons' damping isn't calculated, but taken as 0.1 eV. The transitions between bands are smeared by 0.1 eV, and their lifetimes, which would smooth peaks and dips, are left out.", "A reflectance is a flat surface's at normal incidence, and the colour is that of its mirror reflection in daylight. They and ε are means over polarisations. The film is free-standing and has that mean ε, and the sunlight is AM1.5G. The sphere is far smaller than the wavelength, and a value for a range is a mean over photon energy.", "r²SCAN misplaces the f levels of La, so the transitions from or to them are unreliable.", "The lowest plasmon is taken as the first energy at which ε₁ rises through zero with an ε₂ under 2, or under 5 if that zero is sharp. The strongest peak of energy loss can lie far higher. Over 8 eV ε₁ often grazes zero, so the plasmon can be many eV wide, and another zero could have counted. Its energy hasn't been tested against measurement."], "structure": {"cell": {"a": 8.581, "b": 8.729, "c": 14.757}, "sites": [["La", "8f", 0.25, 0.25, 0.25], ["La", "8h", 0, 0.2442, 0], ["Ir", "8i", 0, 0, 0.1648], ["Ge", "8i", 0, 0, 0.3301], ["Ge", "16n", 0.2487, 0, 0.0849]], "relaxed_in": "r²SCAN", "starting_structure": "a calculated one from the Alexandria database"}, "values": {"unscreened_plasma_energy_of_free_electrons_eV": 1.91, "least_unscreened_plasma_energy_over_polarisations_eV": 1.81, "polarisation_of_plasmon_and_onset": "none, as they are those of the mean ε", "lowest_plasmon_eV": 13.61, "interband_onset_eV": null, "reflectance_percent": {"450 nm": 45, "550 nm": 46, "633 nm": 47, "650 nm": 47}, "permittivity_at_633_nm": {"ε1": 6.3, "ε2": 17}, "interband_ε2": {"0.5 eV": 42, "0.75 eV": 30, "1 eV": 23, "1.25 eV": 18, "1.5 eV": 22, "2 eV": 17, "3 eV": 13, "5 eV": 11}, "colour_CIELAB": {"L*": 74, "a*": 1, "b*": 2, "C*": 2}, "sunlight_absorbed_by_an_opaque_piece_percent": 51, "daylight_through_a_10_nm_film_percent": 27, "width_of_hyperbolic_range_eV": 0.0, "absorption_of_a_small_sphere_in_water_um2_per_um3": {"400 to 700 nm": 13, "700 to 1350 nm": 5.3}, "mean_interband_ε2_from_800_to_2500_nm": 25}, "ground_state": {"method": "r²SCAN", "program": "dft", "energy_above_hull_meV_per_atom": 0, "magnetic_order": "none"}, "notes_on_the_results": {"notes": ["The free electrons' plasma energy is 1.91 eV (1.8 along a, 2.0 along b and 1.9 along c). The mean ε₁ first rises through zero at 0.43 eV, but with an ε₂ of 52 that is too damped to count as a plasmon. The lowest zero that is sharp, or has little loss, is the plasmon at 13.61 eV.", "The mean ε₂ of the transitions between bands is already over 1 at 0.3 eV, the lowest energy that is looked at, so no onset is given. A clear window, in which it stays under 1 just above the plasmon, is looked for only where the plasmon lies under 5 eV.", "At 633 nm, by axis, ε is 3.6 + 18i along a, 12 + 11i along b and 2.9 + 22i along c. Depending on the polarisation, it reflects 49% along a, 40% along b and 53% along c, a contrast of 13 points.", "The absorption of a small sphere of it in water has no strong, clear peak between 0.5 and 5 eV, but rises to 46 μm² per μm³ by 5 eV. The sphere's plasmon needs ε₁ near −3.5 and a small ε₂.", "From 4.44 eV to 5.80 eV, ε₁ is negative for one polarisation and positive for another, and that is the widest of several such stretches. But to count as hyperbolic it has to be larger in size than ε₂ in both, and no such range is 0.05 eV wide. Within that stretch it comes nearest at 4.72 eV, where ε is −1.5 + 12i along a, 4.0 + 9.0i along b and −3.1 + 11i along c."]}, "run_times": {"this_property": ["r²SCAN single point with independent-particle optics (12 atoms, 200 k-points, 100-point k-mesh for the optics, 218 bands, k·p interpolation between the k-points): 2.6 min on 4 vCPUs (AMD EPYC)."]}}